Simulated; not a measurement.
{"formula": "FeGe2O4", "space_group": "P4_122", "property": "relaxed structure and formation energy", "method": {"name": "r²SCAN+U (U = 2.5 eV on Fe)", "program": "dft", "known_error": "On oxides and halides with a U in our tests, it missed measured formation enthalpies by 0.03 eV per atom and volumes by 1% on average. Its competing phases and elements may have used any of our builds. Put on one zero, their energies agreed within 0.13 meV per atom in nine of ten, but about one magnetic run in fifty ended in another state."}, "notes": ["A learned potential took the relaxation's first steps, and DFT finished it. No distortion of lower symmetry was looked for, except any that an order of spins or orbitals brings, so the crystal may be unstable against one.", "The hull is built from a list of measured and predicted phases of these elements, in the same method. Most of those were relaxed by a learned potential and then loosely by DFT, which in a few left the potential's cell as it was.", "The energies of the metals with a U, and of O₂, F₂ and Cl₂, each have a shift that is fitted to measured formation enthalpies.", "A label such as Ge1 counts that element's sites, in the structure's order.", "The formation energy is relative to Fe's fitted energy, diamond Ge and O₂'s fitted energy.", "Our list of phases has no other structure of this formula, so none was compared.", "In our tests on oxides, the gap in r²SCAN with a U missed measured ones by 0.5 eV on average, and was about as often too wide as too narrow.", "r²SCAN+U can choose the wrong magnetic order, or give one to a crystal that really has none."], "caution": "Some of these results are doubtful; see the notes after them.", "values": {"formation_energy_eV_per_atom": -1.442, "energy_above_hull_meV_per_atom": 238, "band_gap_eV": 1.84, "gap_is_direct": false, "least_direct_gap_eV": 2.17, "density_g_per_cm3": 5.28, "volume_Å3_per_atom": 11.91, "magnetic_order": "ferromagnetic", "kind_of_order_is_decided_in_this_method": false, "net_moment_μB_per_formula_unit": 4.0, "dimensions_of_bonding": 3, "is_polar": false, "nearest_neighbours_Å": {"Ge–O": 1.83, "Fe–O": 2.04}, "neighbours": {"Fe": "6 O (2 at 2.04, 2 at 2.17 and 2 at 2.38 Å)", "Ge1": "6 O (2 at 1.83, 2 at 1.95 and 2 at 1.96 Å) [GeO₆ octahedron, angles 82 to 97°]", "Ge2": "4 O (2 at 2.03 and 2 at 2.34 Å, the nearest two 96° apart) [GeO₄, with angles of 96, 107, 113 and 117°]", "O1": "2 Ge at 1.83 and 2.34 Å and 2 Fe at 2.04 and 2.17 Å", "O2": "3 Ge (1 at 1.95, 1 at 1.96 and 1 at 2.03 Å) and 1 Fe at 2.38 Å"}, "shortest_distances_of_other_pairs_Å": {"Ge–Ge": 2.95, "Fe–Fe": 3.07, "Fe–Ge": 3.08}, "lowest_mixture_of_other_formulas": [{"formula": "Fe2GeO4", "space_group": "Fd-3m", "share_of_atoms": 0.5, "formation_energy_eV_per_atom": -1.718, "structure_is_from": "the Materials Project"}, {"formula": "GeO2", "space_group": "P4_2/mnm", "share_of_atoms": 0.429, "formation_energy_eV_per_atom": -1.917, "structure_is_from": "the Materials Project"}, {"formula": "Ge", "share_of_atoms": 0.071}], "energy_above_that_mixture_meV_per_atom": 238}, "structure": {"cell": {"a": 6.386, "c": 8.177}, "sites": [["Fe", "4a", 0, 0.2535, 0], ["Ge", "4b", 0.5, 0.2638, 0], ["Ge", "4c", 0.2505, 0.2505, 0.375], ["O", "8d", 0.072, 0.2868, 0.7579], ["O", "8d", 0.29, 0.4882, 0.9878]], "relaxed_in": "r²SCAN+U (U = 2.5 eV on Fe)", "before_relaxation": {"source": "a calculated one from the Open Quantum Materials Database", "space_group": "P4_122", "cell": {"a": 6.263, "c": 8.396}, "sites": [["Fe", "4a", 0, 0.2592, 0], ["Ge", "4b", 0.5, 0.2631, 0], ["Ge", "4c", 0.2384, 0.2384, 0.375], ["O", "8d", 0.0615, 0.2813, 0.7579], ["O", "8d", 0.2819, 0.4874, 0.9844]]}}, "notes_on_the_results": {"notes": ["Another state ties with parallel spins, which are shown by convention.", "Through its 6 O, Fe shares edges with 2 Fe and 4 Ge, and corners with 6 Ge. Through its 6 O, Ge1 shares edges with 4 Fe and 2 Ge, and corners with 6 Ge (Ge–O–Ge 121 to 131°). Through its 4 O, Ge2 shares corners with 6 Fe and 6 Ge (Ge–O–Ge 121 to 131°).", "The magnetic order is undecided, since the lowest states are too close to rank with confidence.", "The gap depends on the order: in r²SCAN+U and on the same k-points, another state, with opposed spins and no net moment, has a gap that is 0.15 eV wider.", "Occupations of the d shells' natural orbitals, out of 1 for each spin, with U = 2.5 eV on Fe: Fe, majority 1.00 × 3, 0.99 × 2 and minority 0.97, 0.14, 0.07, 0.04, 0.03.", "The electrons with a U may settle in several states, and this is the lowest that a search found in this cell.", "The band gap runs from the top of the valence bands at a point near k = (0.5, 0.5, 0.11) in the majority spin to the bottom of the conduction bands at Γ in the other. The least direct gap within one spin lies at Γ. Here k is in the reciprocal axes of the conventional cell."]}, "run_times": {"relaxation_and_ground_state": ["The learned potential PET-OMat, first guess at the structure, which DFT may not use (28 atoms): 9 s on 4 vCPUs (Intel Xeon).", "r²SCAN+U single point, 8 runs (28 atoms): from 21 s (3×3×3 k-mesh, light settings) to 77 s (3×3×3 k-mesh, spin-polarised, light settings) on 4 vCPUs (Intel Xeon), summing to 7.8 min.", "r²SCAN+U single point, 9 runs (spin-polarised): from 9 s (28 atoms, 3×3×3 k-mesh, light settings) to 39 s (56 atoms, 54 k-points) on 16 vCPUs, summing to 2.8 min.", "r²SCAN+U search for the lowest filling of the orbitals, 2 runs (28 atoms, 8 k-points, spin-polarised, light settings): 63 s to 1.9 min each on 4 vCPUs (Intel Xeon).", "r²SCAN+U relaxation (28 atoms, 36 k-points, spin-polarised, 8 steps): 23 s on 16 vCPUs (AMD EPYC).", "r²SCAN+U single point with band energies, 3 runs (28 atoms, 108 k-points, spin-polarised): from 24 s (bands at 12 k-points) to 72 s (bands at 43 k-points) on 16 vCPUs, summing to 2.3 min.", "Together these used 2.2 vCPU-hours."]}}